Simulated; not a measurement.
{"formula": "BaMgSbF", "space_group": "P4/nmm", "property": "lattice thermal conductivity", "of": {"temperature_K": 300}, "method": {"name": "the phonons' Boltzmann equation with three-phonon, four-phonon and isotope scattering, and wave-like tunnelling between branches, on forces from r²SCAN+rVV10", "program": "The DFT code, phono3py 4.13 and FourPhonon 1.3, with our own scripts for the force constants", "known_error": "In our test of r²SCAN near 300 K on 44 crystals that are bonded in three dimensions, it lay typically 13% above single crystals' measured values and 50% above polycrystals', and one in ten was off by a factor of 2."}, "notes": ["The crystal is taken as perfectly ordered, and any mixing of its elements on one kind of site, as in a solid solution, would usually lower the conductivity, and greatly if their masses differ widely.", "The conductivity is a mean over directions, for the perfect lattice as it is at 0 K, whether or not that survives to this temperature.", "The force constants were fitted to the forces in 90 randomly displaced supercells, with Born charges found by perturbation theory with r²SCAN.", "The strongest bonds set the cubic forces' share, which says little of a loosely held atom.", "The carriers' medians are weighted by the heat that each mode carries, and that of the free path needn't be the product of the other two. These medians follow whichever modes still carry the heat, so more scattering can raise them.", "Branches are counted from the lowest at each wavevector.", "The phonons' mesh has 1,183 wavevectors, and a listed mode's share of the heat is that of all its equivalent wavevectors together. The modes nearest Γ also stand for the longer waves that the mesh misses, so their shares, and those of the lowest frequencies, depend on the mesh.", "Tunnelling between branches is in the conductivity, and is left out of the shares of the heat and of the medians.", "Wavevectors q are in the reciprocal axes of the conventional cell.", "The values leave out spin–orbit coupling.", "The remaining notes are on the crystal's structure and ground state.", "The gap in r²SCAN+rVV10 is typically 20 to 30% too narrow, by our tests.", "With spin–orbit coupling a gap in r²SCAN+rVV10 is usually too narrow, so it needn't be nearer the real one than the gap without."], "values": {"conductivity_W_per_m_K": 4.3, "conductivity_by_axis_W_per_m_K": {"a": 5.0, "b": 5.0, "c": 3.1}, "isotopically_pure_conductivity_W_per_m_K": 4.4, "conductivity_in_100_nm_grains_W_per_m_K": 3.0, "conductivity_by_axis_within_one_100_nm_grain_W_per_m_K": {"a": 3.5, "b": 3.5, "c": 1.9}, "frequency_below_which_heat_is_carried_in_100_nm_grains_cm-1": {"50%": 61, "90%": 208}, "percent_of_heat_by_the_lowest_three_branches_in_100_nm_grains": 55, "lattice_thermal_diffusivity_mm2_per_s": 2.8, "isochoric_heat_capacity_MJ_per_m3_K": 1.53, "heat_carriers": {"median_free_path_nm": 25, "median_speed_km_per_s": 2.0, "median_lifetime_ps": 12, "percent_of_heat_capacity_that_carries_half_the_heat": 2.3}, "frequency_below_which_heat_is_carried_cm-1": {"50%": 49, "90%": 114}, "percent_of_heat_by_frequency_cm-1": {"0 to 25": 24, "25 to 50": 28, "50 to 75": 25, "75 to 100": 11, "100 to 125": 3, "125 to 150": 0, "150 to 175": 0, "175 to 200": 1, "200 to 225": 3, "over 225": 5}, "percent_of_heat_by_branch": {"1": 24, "2": 17, "3": 25, "4": 6, "5": 5, "6": 4, "7 to 24": 18}, "modes_that_carry_the_most_heat": [{"branch": 3, "at": "q = (1/13, 0, 0)", "equivalent_wavevectors": 4, "frequency_cm-1": 24, "speed_km_per_s": 4.2, "lifetime_ps": 89, "percent_of_heat": 5.0}, {"branch": 3, "at": "q = (0, 0, 1/7)", "equivalent_wavevectors": 2, "frequency_cm-1": 15, "speed_km_per_s": 3.1, "lifetime_ps": 290, "percent_of_heat": 3.8}, {"branch": 1, "at": "q = (1/13, 0, 1/7)", "equivalent_wavevectors": 8, "frequency_cm-1": 14, "speed_km_per_s": 2.0, "lifetime_ps": 170, "percent_of_heat": 3.4}, {"branch": 2, "at": "q = (1/13, 1/13, 0)", "equivalent_wavevectors": 4, "frequency_cm-1": 22, "speed_km_per_s": 2.6, "lifetime_ps": 120, "percent_of_heat": 2.1}, {"branch": 3, "at": "q = (1/13, 0, 1/7)", "equivalent_wavevectors": 8, "frequency_cm-1": 31, "speed_km_per_s": 4.1, "lifetime_ps": 23, "percent_of_heat": 2.0}, {"branch": 1, "at": "q = (1/13, 0, 0)", "equivalent_wavevectors": 4, "frequency_cm-1": 12, "speed_km_per_s": 2.2, "lifetime_ps": 95, "percent_of_heat": 1.5}, {"branch": 3, "at": "q = (1/13, 1/13, 0)", "equivalent_wavevectors": 4, "frequency_cm-1": 31, "speed_km_per_s": 3.8, "lifetime_ps": 38, "percent_of_heat": 1.4}, {"branch": 1, "at": "q = (1/13, 0, 2/7)", "equivalent_wavevectors": 8, "frequency_cm-1": 22, "speed_km_per_s": 2.1, "lifetime_ps": 81, "percent_of_heat": 1.4}], "heat_capacity_weighted_anharmonic_linewidth_percent_of_frequency": 1.6, "cubic_forces_at_classical_thermal_displacements_percent_of_harmonic": 20, "four_phonon_percent_of_heat_carrying_phonons_scattering": 7, "tunnelling_percent_of_conductivity": 2}, "structure": {"origin_choice": 2, "cell": {"a": 4.596, "c": 9.705}, "sites": [["Ba", "2c", 0.25, 0.25, 0.3616], ["Mg", "2a", 0.75, 0.25, 0], ["Sb", "2c", 0.25, 0.25, 0.8225], ["F", "2b", 0.75, 0.25, 0.5]], "relaxed_in": "r²SCAN+rVV10", "starting_structure": "a calculated one, made by putting other elements into a structure from the Materials Project or the Crystallography Open Database and relaxing it with the learned potential PET-OMat"}, "ground_state": {"method": "r²SCAN+rVV10", "program": "dft", "energy_above_hull_meV_per_atom": 0, "magnetic_order": "none"}, "notes_on_the_results": {"notes": ["The conductivity would be 9% higher without four-phonon scattering, and 4% lower in the relaxation-time approximation.", "Our own correction for the longest sound waves, which phono3py's mesh samples poorly, gives 10% of the conductivity.", "The grains' walls are taken to scatter every phonon. The conductivity in grains includes 0.10 W/(m K) of tunnelling, which was calculated again with the walls' scattering added to the modes' widths. The values by axis within one grain include tunnelling.", "By the fitted force constants, the lowest optical mode at Γ is 68 cm⁻¹, moving the atoms mostly perpendicular to c, with 44% of its kinetic energy on Ba and 42% on Sb; and the lowest mode of the waves that double the cell, at Z, is 41 cm⁻¹, moving the atoms mostly perpendicular to c, with 83% of its kinetic energy on Ba and 10% on F. A mode can be low because its atoms are heavy, so these shares needn't show which atom is held most loosely.", "A separate calculation of its harmonic spectrum, by frozen waves, found no imaginary mode at its own wavevectors."]}, "run_times": {"this_property": ["Drawing of randomly displaced supercells: 1 s on 4 vCPUs (AMD EPYC).", "r²SCAN+rVV10 single point, 80 runs: from 7 s (32 atoms, 2×2×2 k-mesh) to 27 s (40 atoms, 3×3×3 k-mesh) on 16 vCPUs (AMD EPYC), summing to 15 min.", "r²SCAN+rVV10 single point, 14 runs (24 atoms, 12 k-points): 16 to 28 s each on 4 vCPUs (AMD EPYC), summing to 4.8 min.", "r²SCAN DFPT permittivity and Born charges with their ground state (8 atoms, 72 k-points, 200-point k-mesh for the density and further k-points of its own for the field's response): 1.8 min on 4 vCPUs (AMD EPYC).", "phono3py and FourPhonon, phonon Boltzmann transport with three-phonon scattering and randomly sampled four-phonon processes, after a fit of force constants to given forces (8 atoms, 1,183 three-phonon q-points): 2.7 min on 16 vCPUs (AMD EPYC).", "Together these used 5.0 vCPU-hours."]}}